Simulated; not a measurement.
{"material": "Pnnm Ti₂Se(010) on P-42₁c Pd₄S(100)", "family": "joints between two conductors", "design": {"substrate": "Pd4S", "film": "Ti2Se", "fit": 1}, "method": "One abrupt interface between two stoichiometric slabs in vacuum, at 0 K, with the film strained to the substrate. Indices are on the axes of each space group's standard setting. Each crystal was relaxed beforehand in r²SCAN+rVV10 in VASP. The learned potential PET-MAD ranked its faces and endings, and with D3 chose the arrangement, and but for magnetic metals and some other magnets set the film's thinning and inner displacements and each slab's far face, which DFT holds as they are. r²SCAN+rVV10 in our DFT code (PAW, 480 eV, dipole correction) relaxed up to 6 Å on each side of the interface, and the same atoms of each slab alone, for up to three pairs of endings. The values are those of the pair with the highest work of separation less the cost of its two cuts, which is the potential's less what the bare slabs gain in DFT.", "check_against_measurements": {"summary": "The works were compared with published values for 30 pairs. The 6 pairs of solid elements, whose values rest on estimated surface energies, were 0.27 J/m² off (root mean square), but the 24 of a metal on a carbide, nitride or boride, mostly measured as liquid drops and then raised by 28% (the median by which the solid metals' calculated surface energies exceed their liquids' measured surface tensions), were 1.3 J/m² too high on average, and their differences hardly beat predicting none (1.15 against 1.26 J/m²). The work functions of 41 faces, nearly all of elements, were 0.31 eV off, and 0.11 eV too low on average. Works between other compounds, and the distance, are unchecked. About a fifth of the library was added after this comparison: most of its magnets, ordered alloys and semimetals, every crystal of over 24 atoms, and those with Pr, Nd or a noble gas.", "properties": {"work of separation": {"bar": "missed, with an error in a change of 1.18 J/m², against a bar of 0.45 and 1.44 for predicting no change", "least_change_taken_as_resolved": "1.45 J/m²"}, "contact potential": {"bar": "missed, with an error in a change of 0.41 eV, against a bar of 0.30 and 0.82 for predicting no change", "least_change_taken_as_resolved": "0.45 eV"}}}, "warnings": ["Only those faces of Ti₂Se that have small cells were tried, so it may have one of lower energy.", "Nothing tests how far the two crystals would react in time, or whether this interface could be grown. Other faces, endings or oxygen contents can give very different values."], "caution": "Some of these results are doubtful; see the notes after them.", "substrate": {"formula": "Pd4S", "space_group": "P-42_1c", "lattice_lengths_A": [5.136, 5.136, 5.599], "face": "(100)", "cells_in_the_ending": 1, "outer_planes_before_relaxing": "Pd, Pd₂ at 0.5 Å, Pd at 1.1 Å, S at 1.8 Å", "on_the_relaxed_bare_face": "each element's outermost atom lies at a depth of 0.0 Å for Pd and 1.3 Å for S", "bare_work_function_eV": 4.89}, "film": {"formula": "Ti2Se", "space_group": "Pnnm", "lattice_lengths_A": [11.706, 14.487, 3.431], "face": "(010)", "cells_in_the_ending": 1, "outer_planes_before_relaxing": "TiSe, Ti at 0.5 Å, Ti at 0.8 Å, TiSe at 1.3 Å", "on_the_relaxed_bare_face": "each element's outermost atom lies at a depth of 0.0 Å for Se and 0.1 Å for Ti", "note": "The lattice lengths are the unstrained crystal's, and the bare levels the strained film's.", "bare_work_function_eV": 3.73}, "fit": "3 cells of Ti₂Se(010) on 4 of Pd₄S(100), with [001] along [010], in 115.0 Å² and 208 atoms; the film is strained by −0.2% and −4.3% in the plane and +1.9% along its normal", "values": {"work_of_separation_J_per_m2": 3.47, "shortest_distance_across_A": 2.33, "contact_potential_eV": -1.17}, "standard_errors": {}, "definitions": {"work_of_separation_J_per_m2": "The energy to part the interface into two relaxed slabs, with the film still strained.", "shortest_distance_across_A": "The shortest distance between an atom of the substrate and one of the film.", "contact_potential_eV": "The film's work function less the substrate's, on the bare faces that join."}, "search": ["the learned potential PET-MAD, with D3's dispersion, relaxed 96 placings of 6 pairs of endings, and has a work of separation of 3.58 J/m² for this one", "Pd₄S ends, before relaxing and in one cell of its face, in Pd, Pd₂ at 0.5 Å, Pd at 1.1 Å, S at 1.8 Å", "Ti₂Se ends, before relaxing and in one cell of its face, in TiSe, Ti at 0.5 Å, Ti at 0.8 Å, TiSe at 1.3 Å"], "other_endings": ["in the same DFT with Pd₄S ending in S, Pd at 0.8 Å, Pd₂ at 1.3 Å, Pd at 1.8 Å, which ranks 0.38 J/m² behind: contact potential −1.67 eV and work of separation 3.08 J/m², with a bare work function of 5.40 eV for Pd₄S and Ti–S nearest across (its joined cell's furthest atom, of S, moved 1.81 Å; less sure, for a rearranged joined cell, the start of a reaction or of mixing and a slab that may have changed form)", "in the same DFT with Ti₂Se ending in Se, Ti at 0.5 Å, Ti at 1.3 Å, Se at 2.1 Å, which ranks 0.41 J/m² behind: contact potential −1.18 eV and work of separation 3.08 J/m², with a bare work function of 3.71 eV for Ti₂Se and Ti–Pd nearest across (its joined cell's furthest atom, of Pd, moved 3.04 Å; less sure, for a rearranged joined cell, the start of a reaction or of mixing and a slab that may have changed form)"], "bonding": "shortest distance across 2.33 Å (Ti–Pd, the film's atom first); contacts within 1.17 times their covalent radii and 0.7 Å of both atoms' shortest: Ti–Pd 26.1 per nm² at 2.33–3.09 Å, Se–Pd 7.0 per nm² at 2.46–2.93 Å", "structure": {"cell_A": [[10.271, 0.0, 0.0], [0.0, 11.199, 0.0], [0.0, 0.0, 40.32]], "symbols": "S Pd Pd Pd Pd S Pd Pd Pd Pd S Pd Pd Pd Pd S Pd Pd Pd Pd S Pd Pd Pd Pd S Pd Pd Pd Pd S Pd Pd Pd Pd S Pd Pd Pd Pd S Pd Pd Pd Pd S Pd Pd Pd Pd S Pd Pd Pd Pd S Pd Pd Pd Pd S Pd Pd Pd Pd S Pd Pd Pd Pd S Pd Pd Pd Pd S Pd Pd Pd Pd S Pd Pd Pd Pd S Pd Pd Pd Pd S Pd Pd Pd Pd S Pd Pd Pd Pd Se Ti Se Ti Ti Ti Ti Ti Ti Se Ti Se Ti Se Ti Ti Se Ti Se Ti Se Ti Ti Ti Ti Ti Ti Se Ti Se Ti Se Ti Ti Se Ti Se Ti Se Ti Ti Ti Ti Ti Ti Se Ti Se Ti Se Ti Ti Se Ti Se Ti Se Ti Ti Ti Ti Ti Ti Se Ti Se Ti Se Ti Ti Se Ti Se Ti Se Ti Ti Ti Ti Ti Ti Se Ti Se Ti Se Ti Ti Se Ti Se Ti Se Ti Ti Ti Ti Ti Ti Se Ti Se Ti Se Ti Ti Se Ti", "substrate_atoms": 100, "positions_from_the_learned_potential_A": [[2.71, 3.04, 6.56], [3.87, 4.87, 7.44], [4.48, 2.09, 7.65], [1.92, 1.23, 7.83], [1.31, 4.01, 8.11], [0.15, 0.28, 8.97], [3.54, 3.66, 9.81], [3.39, 0.85, 10.24], [0.8, 2.11, 10.39], [1.08, 4.85, 10.82], [2.59, 2.81, 11.67], [3.94, 4.72, 12.36], [4.38, 1.92, 12.79], [1.81, 0.88, 12.98], [1.37, 3.75, 13.4], [10.22, 0.06, 14.13], [3.72, 3.71, 14.97], [3.35, 0.86, 15.58], [0.74, 1.96, 15.43], [1.0, 4.72, 16.24], [2.45, 2.91, 16.66], [4.5, 5.64, 18.12], [4.58, 2.92, 17.69], [1.69, 1.01, 17.87], [2.17, 4.25, 18.81], [2.71, 8.64, 6.56], [3.87, 10.47, 7.44], [4.48, 7.69, 7.65], [1.92, 6.82, 7.83], [1.31, 9.61, 8.11], [0.15, 5.88, 8.97], [3.54, 9.26, 9.81], [3.39, 6.45, 10.24], [0.8, 7.71, 10.39], [1.08, 10.45, 10.82], [2.59, 8.41, 11.67], [3.94, 10.32, 12.36], [4.38, 7.52, 12.79], [1.81, 6.48, 12.98], [1.36, 9.32, 13.35], [10.25, 5.54, 14.18], [3.74, 9.37, 14.91], [3.29, 6.37, 15.48], [0.62, 7.45, 15.39], [1.05, 10.28, 15.92], [2.39, 8.34, 16.38], [4.39, 0.08, 18.17], [4.46, 8.27, 17.5], [1.86, 6.82, 18.16], [2.23, 9.68, 18.32], [7.85, 3.04, 6.56], [9.01, 4.87, 7.44], [9.62, 2.09, 7.65], [7.06, 1.23, 7.83], [6.44, 4.01, 8.11], [5.29, 0.28, 8.97], [8.68, 3.66, 9.81], [8.53, 0.85, 10.24], [5.93, 2.11, 10.39], [6.21, 4.85, 10.82], [7.73, 2.81, 11.67], [9.08, 4.72, 12.36], [9.51, 1.92, 12.79], [6.95, 0.88, 12.98], [6.5, 3.74, 13.39], [5.07, 0.08, 14.15], [8.86, 3.68, 14.93], [8.53, 0.82, 15.54], [5.91, 1.92, 15.47], [6.25, 4.72, 16.11], [7.66, 2.9, 16.65], [9.62, 5.18, 18.69], [9.61, 2.55, 17.86], [7.07, 0.98, 17.91], [6.96, 4.07, 18.77], [7.85, 8.64, 6.56], [9.01, 10.47, 7.44], [9.62, 7.69, 7.65], [7.06, 6.82, 7.83], [6.44, 9.61, 8.11], [5.29, 5.88, 8.97], [8.68, 9.26, 9.81], [8.53, 6.45, 10.24], [5.93, 7.71, 10.39], [6.21, 10.45, 10.82], [7.73, 8.41, 11.67], [9.08, 10.32, 12.36], [9.51, 7.52, 12.79], [6.95, 6.48, 12.98], [6.48, 9.32, 13.34], [5.12, 5.57, 14.17], [8.83, 9.32, 14.91], [8.45, 6.35, 15.53], [5.91, 7.45, 15.42], [6.25, 10.32, 15.91], [7.67, 8.38, 16.61], [9.49, 10.5, 18.06], [9.63, 7.76, 17.87], [7.05, 6.7, 18.18], [6.51, 9.64, 18.44], [6.08, 4.65, 33.76], [6.07, 6.93, 32.79], [6.07, 9.48, 32.86], [7.78, 0.19, 32.65], [6.07, 2.42, 32.58], [7.79, 5.03, 31.81], [7.79, 8.36, 31.19], [6.08, 11.0, 30.49], [7.79, 2.01, 30.48], [6.08, 3.81, 30.27], [6.07, 6.35, 29.95], [6.08, 8.78, 29.31], [7.79, 4.55, 28.56], [7.79, 0.32, 28.54], [6.07, 2.15, 28.07], [7.79, 7.74, 27.7], [6.08, 5.92, 27.24], [6.07, 10.14, 27.2], [7.79, 3.17, 26.42], [7.79, 0.75, 25.82], [7.79, 9.43, 25.43], [6.08, 7.63, 25.31], [7.79, 5.41, 25.3], [6.08, 2.73, 24.53], [6.08, 10.68, 23.89], [7.74, 8.01, 23.12], [6.07, 5.8, 23.08], [7.79, 4.01, 23.02], [7.79, 1.47, 22.67], [7.8, 10.23, 21.92], [6.07, 3.33, 21.32], [6.05, 7.45, 21.12], [7.82, 5.65, 20.66], [6.0, 0.22, 20.43], [7.77, 1.96, 20.06], [8.09, 8.69, 19.82], [9.5, 4.65, 33.76], [9.5, 6.93, 32.79], [9.5, 9.48, 32.86], [0.94, 0.19, 32.65], [9.5, 2.42, 32.58], [0.94, 5.03, 31.81], [0.94, 8.36, 31.19], [9.5, 11.0, 30.49], [0.94, 2.01, 30.48], [9.5, 3.81, 30.27], [9.5, 6.35, 29.95], [9.5, 8.78, 29.31], [0.94, 4.55, 28.56], [0.94, 0.32, 28.54], [9.5, 2.15, 28.07], [0.94, 7.74, 27.7], [9.5, 5.92, 27.24], [9.5, 10.14, 27.2], [0.94, 3.17, 26.42], [0.94, 0.75, 25.82], [0.94, 9.43, 25.43], [9.5, 7.63, 25.31], [0.94, 5.41, 25.3], [9.49, 2.73, 24.52], [9.5, 10.67, 23.88], [0.99, 8.02, 23.14], [9.5, 5.78, 23.17], [0.93, 4.01, 23.02], [0.92, 1.48, 22.63], [0.95, 10.24, 21.94], [9.49, 3.36, 21.23], [9.53, 7.42, 21.35], [0.92, 5.62, 20.67], [9.54, 0.18, 20.36], [0.95, 2.06, 19.97], [0.78, 8.72, 19.85], [2.65, 4.65, 33.76], [2.65, 6.93, 32.79], [2.65, 9.48, 32.86], [4.36, 0.19, 32.65], [2.65, 2.42, 32.58], [4.36, 5.03, 31.81], [4.36, 8.36, 31.19], [2.65, 11.0, 30.49], [4.36, 2.01, 30.48], [2.65, 3.81, 30.27], [2.65, 6.35, 29.95], [2.65, 8.78, 29.31], [4.36, 4.55, 28.56], [4.36, 0.32, 28.54], [2.65, 2.15, 28.07], [4.36, 7.74, 27.7], [2.65, 5.92, 27.24], [2.65, 10.14, 27.2], [4.36, 3.17, 26.42], [4.36, 0.75, 25.82], [4.36, 9.43, 25.43], [2.65, 7.63, 25.31], [4.36, 5.41, 25.3], [2.64, 2.72, 24.53], [2.64, 10.69, 23.9], [4.37, 8.01, 23.12], [2.66, 5.8, 23.1], [4.36, 4.0, 23.05], [4.36, 1.47, 22.68], [4.35, 10.25, 21.98], [2.66, 3.31, 21.33], [2.69, 7.44, 21.16], [4.34, 5.53, 20.48], [2.69, 0.24, 20.4], [4.36, 2.09, 19.98], [4.34, 8.93, 19.8]], "relaxed_positions_A": [[2.71, 3.04, 6.56], [3.87, 4.87, 7.44], [4.48, 2.09, 7.65], [1.92, 1.23, 7.83], [1.31, 4.01, 8.11], [0.15, 0.28, 8.97], [3.54, 3.66, 9.81], [3.39, 0.85, 10.24], [0.8, 2.11, 10.39], [1.08, 4.85, 10.82], [2.59, 2.81, 11.67], [3.94, 4.72, 12.36], [4.38, 1.92, 12.79], [1.81, 0.88, 12.98], [1.38, 3.74, 13.41], [10.23, 0.03, 14.13], [3.74, 3.7, 14.97], [3.31, 0.87, 15.52], [0.71, 1.94, 15.42], [1.01, 4.72, 16.23], [2.41, 2.89, 16.64], [4.5, 5.61, 18.1], [4.55, 2.94, 17.68], [1.65, 0.97, 17.87], [2.17, 4.29, 18.83], [2.71, 8.64, 6.56], [3.87, 10.47, 7.44], [4.48, 7.69, 7.65], [1.92, 6.82, 7.83], [1.31, 9.61, 8.11], [0.15, 5.88, 8.97], [3.54, 9.26, 9.81], [3.39, 6.45, 10.24], [0.8, 7.71, 10.39], [1.08, 10.45, 10.82], [2.59, 8.41, 11.67], [3.94, 10.32, 12.36], [4.38, 7.52, 12.79], [1.81, 6.48, 12.98], [1.35, 9.31, 13.35], [10.25, 5.55, 14.18], [3.76, 9.35, 14.89], [3.29, 6.41, 15.43], [0.62, 7.47, 15.42], [1.08, 10.29, 15.92], [2.41, 8.37, 16.39], [4.36, 0.16, 18.14], [4.44, 8.25, 17.52], [1.9, 6.83, 18.12], [2.24, 9.66, 18.36], [7.85, 3.04, 6.56], [9.01, 4.87, 7.44], [9.62, 2.09, 7.65], [7.06, 1.23, 7.83], [6.44, 4.01, 8.11], [5.29, 0.28, 8.97], [8.68, 3.66, 9.81], [8.53, 0.85, 10.24], [5.93, 2.11, 10.39], [6.21, 4.85, 10.82], [7.73, 2.81, 11.67], [9.08, 4.72, 12.36], [9.51, 1.92, 12.79], [6.95, 0.88, 12.98], [6.5, 3.72, 13.4], [5.1, 0.06, 14.16], [8.88, 3.69, 14.91], [8.47, 0.82, 15.46], [5.88, 1.91, 15.49], [6.27, 4.71, 16.09], [7.66, 2.88, 16.61], [9.65, 5.08, 18.71], [9.59, 2.46, 17.83], [7.06, 0.96, 17.9], [6.95, 4.07, 18.77], [7.85, 8.64, 6.56], [9.01, 10.47, 7.44], [9.62, 7.69, 7.65], [7.06, 6.82, 7.83], [6.44, 9.61, 8.11], [5.29, 5.88, 8.97], [8.68, 9.26, 9.81], [8.53, 6.45, 10.24], [5.93, 7.71, 10.39], [6.21, 10.45, 10.82], [7.73, 8.41, 11.67], [9.08, 10.32, 12.36], [9.51, 7.52, 12.79], [6.95, 6.48, 12.98], [6.48, 9.32, 13.36], [5.13, 5.57, 14.18], [8.85, 9.31, 14.92], [8.44, 6.39, 15.45], [5.92, 7.47, 15.43], [6.24, 10.29, 15.94], [7.68, 8.42, 16.67], [9.44, 10.43, 17.99], [9.61, 7.63, 17.93], [6.99, 6.69, 18.14], [6.45, 9.65, 18.51], [6.08, 4.71, 33.82], [6.08, 6.99, 32.85], [6.08, 9.54, 32.91], [7.79, 0.25, 32.7], [6.07, 2.48, 32.63], [7.79, 5.09, 31.86], [7.79, 8.42, 31.25], [6.08, 11.05, 30.54], [7.79, 2.07, 30.53], [6.08, 3.86, 30.32], [6.07, 6.41, 30.0], [6.08, 8.84, 29.36], [7.79, 4.61, 28.61], [7.79, 0.38, 28.59], [6.08, 2.2, 28.12], [7.79, 7.8, 27.75], [6.08, 5.98, 27.29], [6.08, 10.2, 27.25], [7.79, 3.23, 26.47], [7.79, 0.8, 25.87], [7.79, 9.48, 25.48], [6.08, 7.69, 25.36], [7.79, 5.47, 25.35], [6.08, 2.77, 24.61], [6.09, 10.71, 23.89], [7.75, 8.03, 23.17], [6.07, 5.82, 23.11], [7.78, 4.02, 23.05], [7.79, 1.49, 22.68], [7.82, 10.24, 21.92], [6.07, 3.36, 21.33], [6.06, 7.45, 21.14], [7.82, 5.63, 20.62], [5.96, 0.24, 20.44], [7.77, 1.95, 20.06], [8.09, 8.63, 19.82], [9.5, 4.71, 33.82], [9.5, 6.99, 32.85], [9.5, 9.54, 32.91], [0.94, 0.25, 32.7], [9.5, 2.48, 32.63], [0.94, 5.09, 31.86], [0.94, 8.42, 31.25], [9.5, 11.05, 30.54], [0.94, 2.07, 30.53], [9.5, 3.86, 30.32], [9.5, 6.41, 30.0], [9.5, 8.84, 29.36], [0.94, 4.61, 28.61], [0.94, 0.38, 28.59], [9.5, 2.2, 28.12], [0.94, 7.8, 27.75], [9.5, 5.98, 27.29], [9.5, 10.2, 27.25], [0.94, 3.23, 26.47], [0.94, 0.8, 25.87], [0.94, 9.48, 25.48], [9.5, 7.69, 25.36], [0.94, 5.47, 25.35], [9.5, 2.77, 24.6], [9.5, 10.71, 23.89], [0.98, 8.03, 23.19], [9.5, 5.79, 23.21], [0.94, 4.02, 23.05], [0.93, 1.49, 22.65], [0.94, 10.24, 21.94], [9.47, 3.36, 21.28], [9.52, 7.41, 21.39], [0.94, 5.6, 20.66], [9.57, 0.15, 20.22], [0.96, 2.09, 19.98], [0.75, 8.66, 19.87], [2.65, 4.71, 33.82], [2.65, 6.99, 32.85], [2.65, 9.54, 32.91], [4.36, 0.25, 32.7], [2.65, 2.48, 32.63], [4.37, 5.09, 31.86], [4.36, 8.42, 31.25], [2.65, 11.05, 30.54], [4.37, 2.07, 30.53], [2.65, 3.86, 30.32], [2.65, 6.41, 30.0], [2.65, 8.84, 29.36], [4.37, 4.61, 28.61], [4.36, 0.38, 28.59], [2.65, 2.2, 28.12], [4.36, 7.8, 27.75], [2.65, 5.98, 27.29], [2.65, 10.2, 27.25], [4.36, 3.23, 26.47], [4.36, 0.8, 25.87], [4.37, 9.48, 25.48], [2.65, 7.69, 25.36], [4.36, 5.47, 25.35], [2.65, 2.77, 24.6], [2.63, 10.72, 23.91], [4.37, 8.01, 23.16], [2.66, 5.82, 23.13], [4.37, 4.01, 23.09], [4.37, 1.48, 22.7], [4.34, 10.25, 22.01], [2.67, 3.34, 21.36], [2.67, 7.45, 21.18], [4.32, 5.57, 20.46], [2.72, 0.26, 20.39], [4.36, 2.12, 19.99], [4.34, 8.88, 19.86]], "largest_force_eV_per_A": 0.039}, "notes_on_the_results": {"warnings": ["The joined cell has rearranged, moving an atom of Pd in Pd₄S by 1.4 Å, and another search could end elsewhere."]}, "run_times": ["structure search with the learned potential PET-MAD and D3 (208 atoms): 666 s on 16 vCPUs (Intel Xeon).", "r²SCAN+rVV10 relaxation of a slab in our DFT code, 7 runs (100 to 208 atoms): 156 to 2,409 s each on 16 vCPUs (Intel Xeon).", "r²SCAN+rVV10 single point of a slab in our DFT code, 3 runs (208 atoms): 639 to 1,239 s each on 60 vCPUs (Intel Xeon).", "r²SCAN+rVV10 single point of a slab in our DFT code, 4 runs (100 to 108 atoms): 365 to 545 s each on 16 vCPUs (Intel Xeon)."]}